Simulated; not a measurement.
{"material": "amorphous SiO₂/largely crystalline HfO₂ with an oxide layer of 75% Ge and 25% Pa", "family": "dipole layers between amorphous silica and largely crystalline hafnia", "design": {"dopant": "Pa", "codopant": "Ge", "share": 75}, "added_cations_1e14_per_cm2": {"Ge": 5.44, "Pa": 1.81}, "method": "Learned potentials made this structure. NEP89 quenched the two films, and PET-MAD relaxed them, and then, with every mass set to 25 u, melted the middle of the stack at 5000 K, held it at 3200 K for 4.5 ps, cooled it to 1400 K in 9 ps and then to 100 K, and relaxed it. r²SCAN at 500 eV (PAW, Γ point, dipole correction) then relaxed it for up to 12 steps, towards 0.12 eV/Å. Atoms tagged 0 stayed where the potentials put them, and those tagged 2 moved as one body. The undoped stacks' and crystalline oxides' values were calculated beforehand in the DFT code, with the same PAW files. A threshold shift is the vacuum step of a blank, which is the same stack with a layer of HfO₂, less this stack's.", "check_against_measurements": "This method missed its check: for six elements, differences between mean shifts were 0.32 V off, where 0.25 was allowed and predicting no change gives 0.44. That supports a large change's direction, and not its size. The other quantities are unchecked. No measured shift was compared for Ge. No measured shift was compared for Pa.", "limits": "There is no silicon channel, gate metal or fixed charge, and the layer was put at the interface by hand. The potentials have no explicit long-range electrostatics. PET-MAD's energies favour large dipoles more than r²SCAN's do, so it probably exaggerates differences between layers. The slab's free faces can set its gap. The melt's height is fixed by an assumed volume for each oxide, which the added thickness mostly repeats.", "note": "This is one small glass. Its step scatters from glass to glass by 0.6 to 1.2 V, depending on the layer, so only the mean of many is a prediction. A state's shares are as the DFT code divides it among the atoms, and another division would give other shares.", "zero_of_the_shifts": "The blank only adds HfO₂ to HfO₂, which should shift nothing, yet its vacuum step lies 0.26 ± 0.05 V from that of the stack with no layer, for an unknown cause. So the zero of these shifts is unsure by about that much, and those from the blank were mostly more negative than the measured ones. This layer's mean shift is negative from the blank and positive from the stack with no layer, so the calculation doesn't show which way it moves a threshold.", "threshold_shift_of_all_cells_V": {"mean": -0.126, "standard_error": 0.066, "cells": 125, "mean_from_the_stack_with_no_layer": 0.135}, "r2SCAN": {"vacuum_step_hafnia_less_silica_eV": -0.936, "slab_gap_eV": 3.094, "highest_filled_state_shares": {"Si": 0.0, "O": 0.94, "Hf": 0.06, "Ge": 0.01, "Pa": 0.0}, "lowest_empty_state_shares": {"Si": 0.0, "O": 0.17, "Hf": 0.03, "Ge": 0.03, "Pa": 0.77}, "threshold_shift_V": -0.68, "largest_force_left_eV_per_angstrom": 0.057, "dopants": {"Ge": {"effective_coordination_number": 4.12, "oxygen_bond_angstrom": 1.764, "share_of_its_oxygens_on_Si": 0.24, "share_of_its_oxygens_on_Hf": 0.48}, "Pa": {"effective_coordination_number": 5.41, "oxygen_bond_angstrom": 2.18, "share_of_its_oxygens_on_Si": 0.1, "share_of_its_oxygens_on_Hf": 0.6}}, "Si_O_Si_bridges": 45, "oxygens_on_one_Si": 6, "O_O_bonds": 0}, "structure_from_the_learned_potentials": {"cell_angstrom": [10.5, 10.5, 29.0], "elements": "Si O Si O O O O O O Si O O O O Si Si O Si O Si O O O O Si O Si Si O O Si O O Si Si Si O O O Si O Si O O O Si Si Si Si O O O O O O O O O O O Si Si O O Si O O Si O O O O Hf O O O O O O O O O O O Hf Hf Hf O Hf O O O O O Hf Hf O O Hf O Hf O O O Hf O O O O Hf Hf O O Hf O O O O Hf Hf O O Hf Hf O O Hf O O Hf O O O Hf Hf O O O Hf O Hf O Hf O Ge Ge O Ge O O O O O O O Ge Ge Pa O O O O O Ge O O Pa O O", "tags": "1110101011001010111000011000011000001001101011011110011011100010000111001111212221121112122211122121222212112221222121112112111221111221122122221111111111111111111111111", "positions_angstrom": [[3.964, 9.735, 11.706], [10.368, 0.824, 10.105], [1.769, 8.358, 12.973], [9.895, 1.526, 6.083], [6.108, 2.48, 12.112], [2.95, 8.216, 5.361], [2.4, 9.614, 12.144], [3.954, 6.67, 8.786], [8.611, 1.928, 11.74], [9.038, 0.556, 10.99], [7.539, 0.433, 5.314], [5.524, 9.154, 5.286], [1.4, 7.289, 11.825], [8.316, 4.594, 7.726], [7.826, 7.378, 9.944], [4.426, 3.384, 8.609], [3.476, 2.786, 12.47], [7.234, 4.462, 8.876], [1.825, 2.427, 10.417], [0.412, 2.685, 6.626], [1.203, 8.597, 7.272], [1.874, 0.763, 8.25], [1.94, 2.366, 6.21], [7.506, 5.826, 9.642], [8.605, 5.906, 12.21], [10.326, 4.081, 6.061], [7.068, 9.426, 5.756], [8.041, 10.284, 8.356], [0.317, 2.795, 8.255], [6.375, 7.999, 9.361], [2.001, 3.122, 11.88], [9.375, 7.399, 7.306], [2.1, 6.208, 6.855], [9.219, 7.242, 5.689], [4.06, 9.236, 6.015], [2.875, 1.327, 7.06], [1.898, 4.716, 11.68], [3.12, 4.274, 8.28], [8.546, 5.795, 5.364], [7.488, 3.058, 11.502], [4.748, 9.53, 13.144], [1.636, 7.568, 6.082], [7.901, 7.242, 11.59], [5.764, 4.244, 8.255], [7.466, 3.248, 9.903], [4.643, 2.229, 11.507], [8.265, 1.59, 6.191], [4.748, 8.106, 9.003], [1.045, 5.933, 11.049], [4.551, 3.086, 10.158], [7.887, 10.437, 9.969], [0.289, 7.352, 5.156], [3.415, 0.221, 6.016], [9.982, 5.632, 11.383], [4.191, 8.766, 10.4], [9.588, 9.929, 8.02], [8.653, 6.102, 13.842], [4.368, 0.691, 11.149], [9.257, 9.996, 12.176], [7.849, 1.303, 7.77], [10.303, 8.498, 8.07], [2.657, 5.803, 8.33], [1.452, 6.05, 9.451], [7.112, 9.356, 7.388], [8.732, 4.411, 6.182], [4.313, 8.902, 7.567], [8.168, 8.371, 5.155], [0.954, 1.687, 9.276], [0.924, 2.519, 12.898], [9.348, 7.994, 9.546], [4.19, 2.051, 7.706], [7.878, 3.098, 5.69], [4.334, 10.05, 18.507], [2.775, 7.754, 14.085], [1.947, 6.529, 18.107], [0.602, 8.997, 16.914], [0.788, 4.296, 23.844], [4.238, 0.787, 20.174], [4.29, 4.296, 23.844], [0.789, 9.545, 23.845], [9.541, 1.886, 21.835], [4.114, 6.038, 19.923], [0.846, 5.98, 20.278], [7.79, 9.544, 23.844], [7.686, 10.239, 18.318], [6.401, 2.161, 16.256], [6.014, 7.49, 19.698], [4.291, 9.544, 23.845], [4.488, 4.747, 18.08], [6.04, 9.862, 22.025], [6.038, 1.888, 21.835], [9.541, 9.861, 22.024], [8.668, 8.479, 17.832], [5.781, 1.016, 18.145], [0.77, 4.798, 18.657], [2.539, 8.394, 23.416], [4.286, 7.104, 23.782], [4.114, 9.233, 16.221], [9.541, 3.145, 23.417], [7.857, 3.326, 19.912], [4.29, 5.729, 22.314], [7.792, 4.295, 23.845], [7.792, 7.103, 23.785], [4.291, 1.854, 23.792], [9.313, 7.518, 19.792], [2.54, 4.613, 22.026], [8.593, 9.065, 14.912], [3.932, 5.994, 16.559], [9.541, 4.609, 22.022], [6.04, 3.144, 23.418], [9.541, 8.393, 23.416], [7.732, 0.816, 20.088], [0.79, 7.103, 23.789], [4.291, 0.482, 22.319], [2.534, 7.14, 21.831], [4.433, 3.346, 19.766], [0.791, 1.854, 23.791], [1.182, 0.668, 19.969], [7.905, 4.866, 18.441], [2.514, 7.467, 19.793], [2.542, 1.892, 21.837], [5.819, 0.694, 15.096], [9.572, 2.131, 19.64], [2.54, 3.146, 23.42], [9.767, 0.353, 18.528], [7.11, 3.469, 14.926], [2.633, 2.262, 19.673], [6.041, 4.612, 22.027], [6.041, 7.137, 21.833], [6.104, 2.264, 19.729], [7.848, 6.005, 20.177], [2.503, 9.131, 18.429], [6.325, 3.586, 17.913], [7.791, 0.479, 22.318], [0.79, 5.731, 22.315], [9.632, 3.599, 18.167], [3.063, 0.826, 14.897], [7.79, 1.853, 23.787], [0.792, 0.482, 22.318], [0.714, 6.485, 15.695], [7.792, 5.728, 22.316], [9.543, 7.137, 21.833], [6.04, 8.394, 23.415], [2.541, 9.865, 22.028], [9.647, 9.962, 13.875], [0.334, 2.473, 14.536], [2.869, 1.173, 17.844], [2.978, 1.987, 16.239], [7.945, 1.19, 16.986], [0.799, 3.212, 20.024], [7.802, 4.48, 12.191], [6.024, 8.97, 18.213], [4.294, 8.573, 19.989], [8.168, 5.58, 16.374], [9.661, 6.179, 18.274], [4.45, 10.215, 14.764], [8.35, 4.651, 14.897], [2.564, 7.522, 16.227], [9.897, 3.902, 14.726], [4.378, 3.009, 16.444], [2.529, 3.898, 18.273], [7.706, 8.619, 20.116], [9.967, 0.978, 14.662], [0.797, 9.876, 18.607], [1.454, 2.751, 15.858], [0.552, 8.55, 19.804], [9.511, 7.546, 16.162], [0.51, 8.838, 13.884], [6.151, 6.054, 18.293]]}, "structure_after_r2SCAN": {"cell_angstrom": [10.5, 10.5, 29.0], "elements": "Si O Si O O O O O O Si O O O O Si Si O Si O Si O O O O Si O Si Si O O Si O O Si Si Si O O O Si O Si O O O Si Si Si Si O O O O O O O O O O O Si Si O O Si O O Si O O O O Hf O O O O O O O O O O O Hf Hf Hf O Hf O O O O O Hf Hf O O Hf O Hf O O O Hf O O O O Hf Hf O O Hf O O O O Hf Hf O O Hf Hf O O Hf O O Hf O O O Hf Hf O O O Hf O Hf O Hf O Ge Ge O Ge O O O O O O O Ge Ge Pa O O O O O Ge O O Pa O O", "tags": "1110101011001010111000011000011000001001101011011110011011100010000111001111212221121112122211122121222212112221222121112112111221111221122122221111111111111111111111111", "positions_angstrom": [[4.045, 9.718, 11.616], [10.399, 0.822, 10.104], [1.889, 8.292, 12.846], [9.895, 1.526, 6.083], [6.141, 2.476, 12.11], [2.95, 8.216, 5.361], [2.491, 9.6, 12.089], [3.954, 6.67, 8.786], [8.641, 1.902, 11.737], [9.07, 0.536, 10.983], [7.539, 0.433, 5.314], [5.524, 9.154, 5.286], [1.471, 7.264, 11.685], [8.316, 4.594, 7.726], [7.846, 7.36, 9.93], [4.426, 3.384, 8.609], [3.517, 2.808, 12.448], [7.236, 4.445, 8.876], [1.909, 2.43, 10.334], [0.412, 2.685, 6.626], [1.203, 8.597, 7.272], [1.874, 0.763, 8.25], [1.94, 2.366, 6.21], [7.516, 5.804, 9.654], [8.673, 5.875, 12.117], [10.326, 4.081, 6.061], [7.068, 9.426, 5.756], [8.041, 10.284, 8.356], [0.317, 2.795, 8.255], [6.398, 7.972, 9.34], [2.05, 3.079, 11.812], [9.375, 7.399, 7.306], [2.1, 6.208, 6.855], [9.219, 7.242, 5.689], [4.06, 9.236, 6.015], [2.875, 1.327, 7.06], [1.888, 4.674, 11.672], [3.12, 4.274, 8.28], [8.546, 5.795, 5.364], [7.52, 3.029, 11.489], [4.954, 9.358, 12.922], [1.636, 7.568, 6.082], [7.943, 7.224, 11.577], [5.764, 4.244, 8.255], [7.48, 3.221, 9.89], [4.682, 2.236, 11.497], [8.265, 1.59, 6.191], [4.775, 8.086, 8.96], [1.072, 5.884, 10.988], [4.585, 3.097, 10.154], [7.904, 10.432, 9.971], [0.289, 7.352, 5.156], [3.415, 0.221, 6.016], [10.003, 5.599, 11.236], [4.203, 8.792, 10.298], [9.588, 9.929, 8.02], [8.916, 5.995, 13.735], [4.416, 0.702, 11.13], [9.316, 9.949, 12.138], [7.849, 1.303, 7.77], [10.303, 8.498, 8.07], [2.657, 5.803, 8.33], [1.439, 6.005, 9.401], [7.112, 9.356, 7.388], [8.732, 4.411, 6.182], [4.313, 8.902, 7.567], [8.168, 8.371, 5.155], [0.966, 1.688, 9.263], [0.984, 2.33, 12.74], [9.36, 7.989, 9.536], [4.19, 2.051, 7.706], [7.878, 3.098, 5.69], [4.706, 9.78, 18.186], [2.966, 7.666, 13.866], [2.37, 6.237, 17.812], [0.96, 8.66, 16.654], [1.178, 4.025, 23.519], [4.629, 0.527, 19.851], [4.679, 4.025, 23.519], [1.179, 9.274, 23.52], [9.931, 1.616, 21.51], [4.485, 5.771, 19.639], [1.231, 5.707, 19.952], [8.179, 9.273, 23.519], [8.074, 9.987, 17.992], [6.756, 1.926, 16.002], [6.403, 7.253, 19.403], [4.68, 9.274, 23.519], [4.859, 4.503, 17.786], [6.43, 9.591, 21.7], [6.428, 1.618, 21.51], [9.93, 9.59, 21.699], [9.06, 8.213, 17.58], [6.13, 0.757, 17.809], [1.146, 4.532, 18.333], [2.928, 8.123, 23.09], [4.676, 6.834, 23.457], [4.469, 9.011, 15.972], [9.93, 2.874, 23.092], [8.23, 3.057, 19.61], [4.68, 5.459, 21.989], [8.182, 4.024, 23.52], [8.182, 6.832, 23.46], [4.681, 1.584, 23.467], [9.694, 7.262, 19.476], [2.929, 4.343, 21.701], [8.769, 8.906, 14.871], [4.331, 5.79, 16.264], [9.93, 4.338, 21.697], [6.43, 2.873, 23.093], [9.93, 8.123, 23.091], [8.107, 0.546, 19.756], [1.18, 6.832, 23.464], [4.681, 0.212, 21.994], [2.924, 6.869, 21.506], [4.811, 3.086, 19.458], [1.18, 1.583, 23.465], [1.573, 0.393, 19.656], [8.276, 4.606, 18.158], [2.896, 7.196, 19.495], [2.931, 1.621, 21.512], [6.219, 0.427, 14.852], [9.931, 1.872, 19.298], [2.93, 2.875, 23.094], [10.16, 0.073, 18.203], [7.427, 3.233, 14.638], [3.013, 2.01, 19.375], [6.431, 4.341, 21.702], [6.43, 6.867, 21.508], [6.474, 1.991, 19.414], [8.257, 5.751, 19.863], [2.875, 8.852, 18.112], [6.685, 3.343, 17.627], [8.181, 0.209, 21.992], [1.179, 5.46, 21.99], [9.997, 3.355, 17.85], [3.436, 0.656, 14.642], [8.18, 1.582, 23.462], [1.181, 0.211, 21.993], [1.07, 6.299, 15.429], [8.182, 5.458, 21.99], [9.933, 6.866, 21.508], [6.43, 8.124, 23.09], [2.931, 9.595, 21.702], [9.763, 9.842, 13.813], [0.552, 2.302, 14.421], [3.227, 0.922, 17.544], [3.317, 1.801, 15.985], [8.337, 1.077, 16.795], [1.162, 2.941, 19.686], [7.851, 4.464, 12.148], [6.417, 8.722, 17.915], [4.669, 8.308, 19.664], [8.431, 5.366, 16.157], [10.061, 5.938, 17.934], [4.797, 10.018, 14.553], [8.606, 4.464, 14.681], [2.931, 7.264, 15.978], [10.19, 3.778, 14.62], [4.734, 2.802, 16.159], [2.909, 3.63, 17.967], [8.093, 8.368, 19.831], [10.202, 0.809, 14.623], [1.178, 9.604, 18.322], [1.781, 2.565, 15.636], [0.938, 8.285, 19.522], [9.846, 7.297, 15.897], [0.601, 8.679, 13.757], [6.511, 5.791, 18.04]]}, "run_times": ["melt and quench of 2 cells with the learned potential PET-MAD, 64 runs (169 atoms): 3,075 to 6,263 s each on 4 vCPUs (AMD EPYC, Intel Xeon).", "r²SCAN relaxation, 128 runs (169 atoms): 196 to 2,552 s each on 16 vCPUs (AMD EPYC, Intel Xeon).", "HSE06 single point, 4 runs (169 atoms): 433 to 587 s each on 16 vCPUs (AMD EPYC)."]}